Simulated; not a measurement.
{"formula": "LaAg3Zn2", "space_group": "P6/mmm", "property": "relaxed structure and formation energy", "method": {"name": "r²SCAN", "program": "dft", "known_error": "On alloys and other crystals with few anions or none in our tests, it missed measured formation enthalpies by 0.05 eV per atom and volumes by 1.5% on average. Its competing phases and elements may have used any of our builds. Put on one zero, their energies agreed within 0.13 meV per atom in nine of ten, but about one magnetic run in fifty ended in another state."}, "notes": ["A learned potential took the relaxation's first steps, and DFT finished it. No distortion of lower symmetry was looked for, except any that an order of spins or orbitals brings, so the crystal may be unstable against one.", "The hull is built from a list of measured and predicted phases of these elements, in the same method. Most of those were relaxed by a learned potential and then loosely by DFT, which in a few left the potential's cell as it was.", "In our tests the cohesive energies of 22 transition metals missed by 0.4 eV per atom on average, and a compound carries its elements' errors in proportion.", "The states at the Fermi level are averaged over about 0.1 eV.", "The formation energy is relative to double hcp La, fcc Ag and hcp Zn.", "Our list of phases has no other structure of this formula, so none was compared."], "structure": {"cell": {"a": 5.678, "c": 4.289}, "sites": [["La", "1a", 0, 0, 0], ["Ag", "3g", 0.5, 0, 0.5], ["Zn", "2c", "1/3", "2/3", 0]], "relaxed_in": "r²SCAN", "before_relaxation": {"source": "a calculated one from the Open Quantum Materials Database", "space_group": "P6/mmm", "cell": {"a": 5.714, "c": 4.349}, "sites": [["La", "1a", 0, 0, 0], ["Ag", "3g", 0.5, 0, 0.5], ["Zn", "2c", "1/3", "2/3", 0]]}}, "values": {"formation_energy_eV_per_atom": -0.23, "energy_above_hull_meV_per_atom": 33, "cohesive_energy_eV_per_atom": 2.81, "band_gap_eV": 0.0, "states_at_fermi_level_per_eV_per_atom": 0.52, "unenhanced_sommerfeld_coefficient_mJ_per_K2_per_mol_of_atoms": 1.22, "density_g_per_cm3": 8.23, "volume_Å3_per_atom": 19.96, "magnetic_order": "none", "dimensions_of_bonding": 3, "is_polar": false, "nearest_neighbours_Å": {"Ag–Zn": 2.7, "La–Zn": 3.28}, "neighbours": {"La": "6 Zn at 3.28 Å and 12 Ag at 3.56 Å", "Ag": "4 Zn at 2.70 Å, 4 Ag at 2.84 Å and 4 La at 3.56 Å [icosahedron]", "Zn": "6 Ag at 2.70 Å, 3 Zn at 3.28 Å and 3 La at 3.28 Å"}, "lowest_mixture_of_other_formulas": [{"formula": "La14Ag51", "space_group": "P-6", "share_of_atoms": 0.564, "formation_energy_eV_per_atom": -0.253, "structure_is_from": "the Materials Project"}, {"formula": "La2Ag2Zn15", "space_group": "R-3m", "share_of_atoms": 0.413, "formation_energy_eV_per_atom": -0.282, "structure_is_from": "Alexandria"}, {"formula": "LaAg8Zn4", "space_group": "I4/mmm", "share_of_atoms": 0.023, "formation_energy_eV_per_atom": -0.158, "structure_is_from": "OQMD"}], "energy_above_that_mixture_meV_per_atom": 33}, "notes_on_the_results": {"notes": ["No lower state came from starting with parallel or opposed spins."]}, "run_times": {"relaxation_and_ground_state": ["The learned potential PET-MAD, first guess at the structure, which DFT may not use (6 atoms): 17 s on 4 vCPUs (AMD EPYC).", "r²SCAN single point, 9 runs: from 10 s (6 atoms, 288 k-points, spin-polarised, light settings) to 38 s (12 atoms, 144 k-points, spin-polarised, light settings) on 4 vCPUs (Intel Xeon), summing to 3.0 min.", "r²SCAN relaxation (6 atoms, 441 k-points, 6 steps): 16 s on 4 vCPUs (Intel Xeon).", "r²SCAN single point with band energies (6 atoms, 441 k-points, bands at 166 k-points): 12 s on 4 vCPUs (Intel Xeon).", "Together these used 15 vCPU-minutes."]}}